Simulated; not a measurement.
{"formula": "TiMnPtGa", "space_group": "F-43m", "property": "band gap", "method": {"name": "HSE06, without phonons or spin–orbit coupling", "program": "dft", "known_error": "In our tests HSE06 closed several narrow gaps, of up to 0.3 eV, and an optical one of 0.75 eV. A zero can also be false where the real crystal has a lower symmetry."}, "notes": ["The remaining notes are on the crystal's structure and ground state.", "r²SCAN can give a metal moments that are too large, or that the real one lacks, and can choose the wrong order."], "caution": "The crystal's structure or ground state is in some doubt; see the notes after the results.", "values": {"band_gap_eV": 0.0}, "structure": {"cell": {"a": 6.173}, "sites": [["Ti", "4a", 0, 0, 0], ["Mn", "4c", 0.25, 0.25, 0.25], ["Pt", "4d", 0.75, 0.75, 0.75], ["Ga", "4b", 0.5, 0.5, 0.5]], "relaxed_in": "r²SCAN", "starting_structure": "a calculated one from the Open Quantum Materials Database"}, "ground_state": {"method": "r²SCAN", "program": "dft", "energy_above_hull_meV_per_atom": 120, "band_gap_eV": 0.0, "band_gap_with_spin_orbit_eV": 0.0, "magnetic_order": "antiferromagnetic"}, "notes_on_the_results": {"notes": ["The remaining notes are on the crystal's structure and ground state.", "In its magnetic order, a distortion strains the crystal by up to 2.7%, which is averaged out in the structure that is given."]}, "run_times": {"this_property": ["HSE06 single point with band energies (8 atoms, 108 k-points, bands at 8 k-points, spin-polarised): 78 s on 16 vCPUs (AMD EPYC).", "HSE06 single point (8 atoms, 108 k-points, spin-polarised): 60 s on 16 vCPUs (AMD EPYC).", "Together these used 37 vCPU-minutes."]}}